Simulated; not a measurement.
{"film": "amorphous Ga–Zn oxide (Ga:Zn = 1:5)", "defect": "an oxygen vacancy", "method": "Plane-wave PAW DFT in VASP 6.6.1, with the potentials In_d, Ga_d_GW, Zn, O and H, at 450 eV, in a periodic amorphous cell of about 72 metal atoms, made self-consistent at the one k-point (¼, ¼, ¼). Each run begins with a rough one in PBEsol, which in a charged cell gives a BRMIX warning, as it starts from neutral atoms. Every run is a single point at a structure that r²SCAN relaxed in our DFT code, in a cell that a learned potential had quenched. A defect's structure is a minimum from a search about one site. It needn't be the lowest there, nor its charge the stable one. The cell has one defect for about 100 O, and a uniform background cancels any charge. Its O are matched to the perfect film's by the least movement, which also names any vacant site, and a distance from the defect is from the nearest of that site and its H. r²SCAN and LAK are meta-GGAs, and HSE06 is a screened hybrid. A quadrupole coupling, as NMR sees it, is C_Q = eQV_zz/h, where V_zz is the largest principal value in size of the electric field gradient at the nucleus, with the atoms at rest and no spin. η is that tensor's asymmetry, from 0 to 1, and near 1 the sign of C_Q means little. Q is 2.85783 for ²H, −25.58 for ¹⁷O, 772 for ¹¹⁵In, 107 for ⁷¹Ga and 122 for ⁶⁷Zn, in mb (Pyykkö, Mol. Phys. 116, 1328, 2018), the last good to 8%. The cores are frozen, so their polarisation is left out. The atoms described are any H, any hydroxyl's O, the nearest metal to any H on metal and, where electrons are trapped, the nearby metal or pair of metals whose spheres gain most s electrons in r²SCAN. Beside an H, those must also match the metals that hold the electrons in our DFT code. If that leaves no O or no metal, the most changed one is added, which is that within 4 Å whose 1s level the defect moves most, up or down. In, Ga and Zn count as bonded to O within 2.65, 2.35 and 2.5 Å, and to H within 2.45, 2.2 and 2.25, and H to O within 1.3.", "film's_making": "The film is modelled by 7 cubic, periodic and stoichiometric cells of 150 atoms, with no surface and no hydrogen of their own. A learned potential cooled each from a melt, at 30 K/ps from 1,900 to 700 K, at no pressure. Most compositions were cooled more slowly, but those like this one then tend to crystallise. 1 more of this film's cells was dropped for beginning to crystallise. r²SCAN relaxed the cells to zero pressure, though a cube keeps a shear stress of about 1 GPa, and aged them: it put a vacancy (neutral, and +2) or a proton at each O, or a hydride beside each metal atom, relaxed, undid that and relaxed again, and kept any form that was over 0.04 eV lower with no O–O or metal–metal bond. A wider search can still find lower ones. A sputtered or ALD film isn't made so, and its structure may differ.", "known_errors": "Against PySCF's r²SCAN with all electrons in 11 small molecules, the gradients at In, Ga and Zn were on average 10 to 12% too small with the usual potentials, and 2 to 4% with semicore ones, which free the next s and p shells. With either they were about 4% too small at O, and 3% too large at H. In four cells of amorphous InGaZnO₄, semicore potentials raised In's by 10%, Ga's by 9% and Zn's by 4%. No value here is corrected for that. In five defects' cells with the usual potentials, a cutoff of 600 eV or four k-points moved an element's in r²SCAN by under 1% on average. No larger cell was tried, and no second code has repeated a film.", "lab_check": "Against seven measured couplings of Zn, Ga and O in crystalline oxides and hydroxides, r²SCAN's median miss was 20%, which misses our bar of 15%, LAK's 20% and HSE06's 18%. r²SCAN's were 20 to 26% too small at three Ga, 43% at the one Zn, and up to 17% too large at three O. With semicore potentials, which we tried afterwards, its median miss was 18%. We found none at In or H, or in a film.", "series": "Quadrupole couplings: oxygen vacancies in amorphous Ga–Zn oxide (Ga:Zn = 1:5)", "cell": {"name": "cell 1, site 76", "atoms_with_no_defect": "Ga12 Zn60 O78", "side_Å": 12.43, "film's_density_g/cm³": 5.27}, "charge": "0", "metals_about_the_vacant_site_in_the_perfect_film": "Zn4", "atoms_within_4_Å_of_the_defect_or_described_below,_by_their_numbers_in_this_cell,_xyz_in_Å": "the vacant site: 0.00 0.00 0.00; Zn 45: -0.89 -0.59 -0.85; Zn 30: -0.20 1.74 -0.73; Zn 66: -1.06 -0.45 1.53; O 131: 0.00 -1.76 -2.12; O 74: -0.48 2.80 0.85; O 123: 0.21 -1.78 2.45; O 144: 2.81 -0.96 1.06; O 101: -2.36 -1.94 -0.88; O 103: 1.40 2.52 -1.53; O 116: -2.32 1.81 -1.42; O 87: -1.13 0.91 2.94; Ga 11: 0.07 2.23 2.45; Zn 21: 1.78 -2.32 -1.84; Zn 47: 1.82 -2.50 1.57; O 146: 1.62 1.31 2.89; O 111: -2.64 -1.42 2.07; Zn 16: -3.30 1.73 0.21; Zn 15: -1.05 -3.31 -1.44; Zn 61: 0.67 -0.32 3.71; Zn 56: 3.76 -0.35 -0.37", "nuclei": [{"nucleus": "¹⁷O of atom 144", "is": "the most changed O within 4 Å", "neighbours_(and_how_many_O_each_metal_has)": "Zn at 1.83 Å (4 O), Zn at 1.90 Å (4 O), Zn at 1.90 Å (4 O)", "from_the_defect_Å": 3.15, "in_the_perfect_film": "Zn at 1.89 Å (4 O), Zn at 1.97 Å (4 O), Zn at 2.01 Å (4 O), Zn at 2.06 Å (5 O)", "moved_from_there_Å": 0.28, "in_the_perfect_film_in_r²SCAN": {"C_Q_MHz": 4.72, "η": 0.16}, "C_Q_MHz": {"r²SCAN": 4.55, "LAK": 4.13, "HSE06": 4.74}, "η": {"r²SCAN": 0.42, "LAK": 0.45, "HSE06": 0.43}}, {"nucleus": "⁶⁷Zn of atom 45", "is": "a metal with a share of the trapped electrons", "neighbours": "O at 1.95 and 1.99 Å; nearest metal Zn at 2.39 Å", "from_the_defect_Å": 1.36, "in_the_perfect_film": "O at 1.96, 1.98, 2.02 and 2.10 Å; nearest metal Zn at 2.87 Å", "moved_from_there_Å": 0.77, "s_electrons_gained_in_r²SCAN": 0.18, "in_the_perfect_film_in_r²SCAN": {"C_Q_MHz": 26.4, "η": 0.11}, "C_Q_MHz": {"r²SCAN": 39.5, "LAK": 39.8, "HSE06": 41.1}, "η": {"r²SCAN": 0.77, "LAK": 0.78, "HSE06": 0.82}}], "other_atoms_within_4_Å": {"columns": "the atom (and its neighbours), its distance from the defect in Å, C_Q in MHz in the perfect film in r²SCAN, the same here in r²SCAN, LAK and HSE06, and η here in r²SCAN", "rows": ["Zn 30 (3 O) 1.90 55.2 26.6 26.9 27.0 0.14", "Zn 66 (3 O, was 4 O) 1.92 -18.9 9.5 9.7 9.9 0.36", "O 131 (Zn4) 2.76 -2.51 -2.66 -2.56 -2.71 0.34", "O 74 (GaZn2) 2.96 -2.50 3.10 2.83 3.25 0.75", "O 123 (Zn4) 3.03 2.09 -1.61 -1.59 -1.68 0.62", "O 101 (GaZn3) 3.18 2.51 -2.53 -2.47 -2.65 0.67", "O 103 (GaZn2) 3.26 4.69 5.17 4.90 5.30 0.37", "O 116 (Zn4) 3.27 2.85 2.30 2.24 2.34 0.60", "O 87 (GaZn3) 3.28 2.47 2.31 2.14 2.47 0.29", "Ga 11 (4 O) 3.31 17.9 -16.9 -16.9 -17.7 0.99", "Zn 21 (4 O, was 5 O) 3.46 -26.1 21.0 21.6 21.5 0.68", "Zn 47 (4 O) 3.47 16.6 15.3 15.5 15.9 0.84", "O 146 (GaZn3) 3.57 -2.04 -2.40 -2.23 -2.51 0.85", "O 111 (Zn4, was Zn3) 3.64 4.47 3.59 3.42 3.67 0.30", "Zn 16 (3 O) 3.73 45.0 -45.6 -45.7 -48.6 0.96", "Zn 15 (4 O) 3.76 -21.1 -19.1 -19.3 -19.9 0.63", "Zn 61 (5 O) 3.78 -18.2 -16.8 -17.2 -17.6 0.81", "Zn 56 (4 O) 3.79 -27.1 -36.3 -36.5 -38.2 0.72"]}, "run_times": ["r²SCAN ground state, with core levels and field gradients, in VASP, 2 runs (149 to 150 atoms): 291 to 602 s each on 16 vCPUs (AMD EPYC, Intel Xeon).", "LAK ground state, with core levels and field gradients, in VASP (149 atoms): 655 s on 16 vCPUs (AMD EPYC).", "HSE06 ground state, with core levels and field gradients, in VASP (149 atoms): 2,579 s on 16 vCPUs (AMD EPYC)."]}